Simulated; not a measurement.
{"material": "amorphous As₃₄Ge₃₀Te₃₆", "nominal_atomic_percent": {"As": 34.0, "Ge": 30.0, "Te": 36.0}, "how_its_cells_were_made": "A learned potential (a NEP) cooled 6 melts of about 100 atoms (starting temperature 1200 K) at 0.7 K/ps, under 0.3 GPa, and another, PET-MAD, annealed them. VASP, in r²SCAN+rVV10 without spin, then relaxed each glass's atoms and volume at 0 K. The melts were cooled under a load, which was chosen to bring six trial glasses near their measured densities. So fast a quench leaves more disorder than a real glass has, and the composition may really crystallise or unmix.", "cell": "Number 6 of 6. One cell's values scatter about the glass's.", "atoms_in_the_cell": {"As": 34, "Ge": 30, "Te": 36}, "structure": {"method": "A learned potential's quench, last relaxed in r²SCAN+rVV10 by our DFT code.", "cubic_cell_side_angstrom": 14.428, "positions_angstrom": {"As": [[1.48, 1.85, 8.58], [10.7, 3.53, 13.86], [1.47, 8.46, 0.17], [9.7, 8.0, 7.89], [11.48, 6.57, 9.07], [1.0, 6.56, 1.72], [12.07, 11.83, 2.78], [7.73, 5.06, 1.99], [12.19, 8.39, 1.74], [6.38, 7.46, 12.22], [3.39, 6.72, 9.94], [0.67, 8.09, 7.03], [5.46, 6.81, 0.99], [0.07, 2.14, 12.61], [8.48, 9.71, 9.2], [3.57, 7.77, 4.64], [4.99, 1.4, 7.19], [8.72, 9.7, 2.72], [8.7, 4.84, 12.95], [1.09, 9.85, 3.76], [8.95, 1.92, 0.26], [1.07, 10.56, 1.43], [11.1, 4.99, 1.45], [3.58, 3.12, 8.26], [4.78, 9.36, 12.4], [2.39, 1.47, 12.31], [2.8, 8.9, 10.97], [3.5, 13.82, 6.8], [2.71, 4.58, 6.49], [2.45, 5.87, 3.56], [13.07, 10.54, 0.92], [6.08, 4.25, 3.62], [7.16, 3.61, 0.03], [1.25, 0.31, 6.63]], "Ge": [[5.48, 8.12, 3.08], [2.25, 0.24, 3.01], [8.25, 9.04, 11.62], [4.25, 5.04, 2.16], [9.6, 3.81, 2.96], [12.03, 7.41, 11.38], [8.27, 12.51, 7.57], [8.21, 11.74, 3.96], [10.67, 2.42, 10.92], [9.42, 1.27, 2.79], [9.82, 1.1, 5.56], [5.98, 6.84, 9.9], [9.79, 11.69, 0.57], [4.11, 1.19, 1.71], [1.76, 12.43, 10.02], [1.64, 6.09, 8.15], [12.82, 12.69, 11.43], [12.67, 3.34, 5.11], [2.67, 0.34, 10.14], [8.34, 13.24, 11.4], [13.08, 8.39, 8.46], [9.52, 0.76, 12.54], [11.06, 9.64, 3.64], [3.91, 8.6, 0.2], [2.23, 13.9, 13.68], [5.09, 0.65, 9.61], [10.49, 0.75, 9.06], [8.26, 3.4, 10.91], [14.06, 7.94, 3.22], [0.42, 4.42, 11.66]], "Te": [[3.62, 12.87, 4.35], [13.29, 3.84, 2.21], [4.94, 10.37, 1.88], [6.18, 12.69, 9.95], [13.63, 6.59, 5.45], [12.14, 0.99, 7.02], [13.13, 5.76, 13.09], [13.49, 0.79, 10.55], [8.2, 0.92, 7.79], [0.46, 14.19, 1.15], [6.22, 8.81, 8.22], [13.94, 11.72, 4.65], [10.32, 8.4, 13.08], [7.68, 5.11, 8.98], [3.11, 3.33, 0.59], [13.96, 12.32, 8.74], [14.02, 4.8, 9.21], [3.3, 10.56, 8.97], [1.51, 2.09, 4.65], [7.73, 7.96, 4.4], [7.76, 11.28, 13.1], [5.97, 2.23, 11.53], [4.7, 13.69, 0.05], [6.02, 1.65, 3.41], [4.79, 6.19, 6.4], [11.27, 13.74, 13.83], [13.57, 9.42, 10.81], [10.18, 12.76, 5.4], [1.44, 11.71, 12.53], [7.86, 13.2, 1.8], [11.45, 9.72, 6.93], [10.44, 12.55, 9.88], [6.38, 11.63, 5.81], [12.12, 1.35, 3.1], [2.93, 5.24, 12.07], [10.21, 4.49, 5.38]]}}, "density": {"method": "The volume that VASP's r²SCAN+rVV10 gave after the learned potential's quench.", "known_error": "It was about 4% under the measured density in 32 chalcogenide glasses and films.", "g_per_cm3": 5.15}, "thermal_conductivity": {"method": "Calculated by the harmonic theory of Allen and Feldman, in r²SCAN+rVV10 without spin, by our plane-wave PAW DFT code. That relaxed the cell's atoms again at its volume, to 0.003 eV/Å, and found its force constants by perturbation theory, at 300 eV and Γ. They were interpolated to 4×4×4 wavevectors. The long-ranged forces of the Born charges are left out in this cell, where the filled and empty levels at that k-point, which may be a defect's, lie within 0.5 eV, and the levels there are smeared by 0.05 eV. A mode's diffusivity sums its couplings to the others by the heat flux, and we gave that sum's delta function a Gaussian's standard deviation of 0.39 meV, which is four spacings of the lower half of the modes. The modes have Bose–Einstein statistics, and the structure is frozen at every temperature. Anharmonicity, the long free paths of sound waves, any electrons' heat and a film's interfaces are left out.", "known_error": "It usually reads low, and it failed its check on changes. For about 35 chalcogenide glasses and films at room temperature, it gave a median of about 0.75 of the measured value, and 0.6 to 1.15 for eight in ten. Most bulk selenides read about 0.7, as did Ge₂Sb₂Te₅, the best-measured film, while one laboratory's films and two Te-rich glasses mostly read high. It followed the changes among bulk Ge–Ga–Se glasses, but among like tellurides it did worse than assuming none. Other temperatures are unchecked, and many such glasses soften or crystallise below 600 K.", "at_300_k_w_per_m_k": 0.14, "along_x_y_and_z_at_300_k_w_per_m_k": [0.148, 0.134, 0.139], "by_temperature_w_per_m_k": {"100 K": 0.129, "150 K": 0.136, "200 K": 0.138, "250 K": 0.14, "300 K": 0.14, "400 K": 0.141, "500 K": 0.142, "600 K": 0.142}}, "run_times": ["r²SCAN+rVV10 relaxation, perturbation theory and Allen–Feldman sums in our DFT code (100 atoms): 929 s on 16 vCPUs (AMD EPYC)."]}